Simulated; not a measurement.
{"formula": "CrIr5", "space_group": "P-62m", "property": "magnetic ground state among collinear orders", "method": {"name": "r²SCAN", "program": "dft", "known_error": "On metals of V to Ni other than oxides and halides in our tests, it told rightly whether a magnet has a net moment or is an antiferromagnet in 82 of 96, made strong magnets' net moments 14% too large on average, and gave moments to 13 of 22 that have no magnetic order. Its competing phases and elements may have used any of our builds. Put on one zero, their energies agreed within 0.13 meV per atom in nine of ten, but about one magnetic run in fifty ended in another state."}, "notes": ["The moments are spins alone, and a site's is that within a sphere whose radius is about 0.4 of its atom's shortest bond.", "A label such as Ir2 counts that element's sites, in the structure's order.", "The values with spin–orbit coupling rest on a further run, with no atom moved and the spins started along c. All the others leave it out.", "r²SCAN puts the magnetic metals Cr, Fe and Co too low in energy beside many of their compounds, so one that has been made can seem unstable, most of all where that element is among its competing phases.", "Plain r²SCAN's moments in the antiferromagnetic metals that we tested were about right where the measured ones are large, but 1 to 2 μB too high where those are about 2 μB or less. Plain r²SCAN also gives moments, small or large, to many metals that have no magnetic order."], "caution": "Some of these results are doubtful; see the notes after them.", "values": {"magnetic_order": "antiferromagnetic", "kind_of_order_is_decided_in_this_method": true, "net_moment_μB_per_formula_unit": 0.0, "site_moments_μB": {"Cr": [2.19, -2.19], "Ir2": [0.13, -0.13, 0.06, -0.06]}, "with_spin_orbit": {"sizes_of_spin_moments_μB": {"Cr": 2.2}}, "without_it_on_the_same_k_points": {"sizes_of_spin_moments_μB": {"Cr": 2.19}}, "list_of_orders": [{"order": "the ground state's order (spins opposed in none of the Cr–Cr pairs at 4.34 Å and 2/3 at 4.72 Å)", "energy_meV_per_magnetic_atom": -46}, {"order": "parallel spins", "energy_meV_per_magnetic_atom": 0}, {"order": "spins opposed in all of the Cr–Cr pairs at 4.34 Å and 2/3 at 4.72 Å", "energy_meV_per_magnetic_atom": 8.7}, {"order": "spins opposed in all of the Cr–Cr pairs at 4.34 Å and none at 4.72 Å", "energy_meV_per_magnetic_atom": 41}]}, "structure": {"cell": {"a": 4.717, "c": 4.339}, "sites": [["Cr", "1a", 0, 0, 0], ["Ir", "2c", "1/3", "2/3", 0], ["Ir", "3g", 0.333, 0, 0.5]], "relaxed_in": "r²SCAN", "starting_structure": "a calculated one from the Alexandria database"}, "ground_state": {"method": "r²SCAN", "program": "dft", "energy_above_hull_meV_per_atom": 86}, "notes_on_the_results": {"notes": ["By their coarse meshes of k-points, the list's energies can be several meV off.", "Another structure of this formula, one from Alexandria in space group Cmmm, lies 63 meV per atom below the crystal.", "Spins are parallel out to 4.34 Å, and opposed in 2/3 of the Cr–Cr pairs at 4.72 Å and in 2/3 at 6.41 Å. The spins form alternating (100) layers, 4.1 Å apart.", "This is the lowest state found from ten collinear starts. The list's distances and energies, per Cr, are from rougher runs with fewer k-points, on the structure relaxed from parallel spins. With the two compared states relaxed and with the full k-points, this state lies 53 meV per Cr below parallel spins. The list leaves out the state without moments, which lies at +123.", "By our own fit to the orders' energies, the couplings compete. So a non-collinear order, which this search leaves out, is likely to be lower."]}}